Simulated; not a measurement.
{"formula": "BaAl4Sb2O12", "space_group": "I4/m", "property": "phonon spectrum", "method": {"name": "harmonic phonons by finite displacements in r²SCAN", "program": "The DFT code for the forces and phonopy 4.13 for the interpolation, with our own scripts for the force constants and sums", "known_error": "In our tests of r²SCAN on insulators without moments, the highest optical frequency at Γ, without any longitudinal shift, was typically 1.3% from the measured one (91 crystals) and the entropy at 298 K 1.2% (62), with nine in ten within about 6 and 4%, but one soft polar mode was 30% too low."}, "notes": ["The force constants are from frozen waves at 4 distinct wavevectors, on a superlattice that is at least 16 Å across.", "The LO–TO splitting is from Born charges and ε∞ found by perturbation theory with r²SCAN.", "The optical frequencies at Γ are without the shift of the longitudinal modes.", "The sums over the modes are given whether or not the crystal survives to each temperature, and leave out anharmonicity and thermal expansion.", "An instability between the calculated wavevectors could be missed, as could a weak one to a uniform strain.", "The Debye temperature is that of a Debye spectrum with the same mean frequency, and can lie far from the usual one, which rests on the sound waves.", "The dispersion's lines are in the reciprocal axes of the conventional cell, and run from Γ up to the wave that doubles the primitive cell. A point with * is interpolated, which is least sure for the lowest branches, and can make a real mode imaginary. At ζ = 0 the longitudinal modes have their shift for that direction. Only the lowest and the highest modes are listed, and … stands for the rest.", "Wavevectors q are in the reciprocal axes of the conventional cell.", "The values leave out spin–orbit coupling.", "The remaining notes are on the crystal's structure and ground state.", "The gap in r²SCAN is typically 20 to 30% too narrow, by our tests."], "structure": {"cell": {"a": 9.88, "c": 8.784}, "sites": [["Ba", "4e", 0, 0, 0.2153], ["Al", "16i", 0.1499, 0.3341, 0.1654], ["Sb", "8h", 0.1628, 0.6495, 0], ["O", "8h", 0.1495, 0.1997, 0], ["O", "8h", 0.1582, 0.4525, 0], ["O", "16i", 0.0382, 0.6688, 0.1743], ["O", "16i", 0.1564, 0.2024, 0.3315]], "relaxed_in": "r²SCAN", "starting_structure": "a calculated one from the Materials Project"}, "values": {"has_imaginary_modes": false, "highest_frequency_cm-1": 850, "optical_frequencies_at_gamma_cm-1": [66, 84, 84, 95, 97, 97, 140, 147, 159, 172, 172, 174, 179, 192, 192, 193, 222, 242, 242, 257, 261, 261, 269, 269, 285, 301, 301, 308, 308, 317, 322, 322, 323, 331, 356, 360, 360, 373, 376, 384, 387, 387, 396, 398, 405, 405, 406, 410, 410, 425, 432, 432, 434, 434, 436, 436, 442, 448, 460, 461, 466, 466, 487, 493, 496, 498, 512, 512, 516, 523, 529, 532, 532, 534, 534, 550, 550, 553, 563, 584, 584, 588, 590, 590, 595, 604, 612, 615, 618, 631, 631, 647, 647, 653, 664, 664, 665, 687, 703, 712, 725, 727, 744, 752, 752, 763, 768, 768, 787, 787, 830], "highest_longitudinal_frequency_at_gamma_cm-1": 844, "frequencies_at_zone_boundary_cm-1": {"q = (1/2, 1/2, 0)": [58, 70, 74, 77, 85, 95, 99, 100, 127, 139, 143, 151, 164, 165, 175, 176, 187, 198, 205, 234, 236, 238, 257, 258, 266, 274, 278, 296, 297, 309, 311, 317, 321, 321, 323, 334, 338, 352, 354, 360, 363, 363, 370, 383, 384, 386, 393, 397, 403, 411, 412, 419, 423, 425, 431, 432, 435, 443, 446, 452, 458, 458, 468, 469, 475, 487, 494, 496, 503, 503, 511, 520, 526, 530, 538, 543, 544, 546, 550, 558, 561, 565, 581, 584, 591, 593, 600, 610, 613, 614, 617, 627, 629, 630, 635, 643, 647, 679, 682, 690, 701, 708, 711, 727, 731, 738, 750, 752, 760, 773, 777, 785, 817, 850], "q = (0, 0, 1)": [59, 75, 75, 92, 92, 97, 100, 115, 128, 128, 150, 150, 165, 168, 183, 183, 197, 216, 233, 241, 241, 241, 250, 254, 254, 289, 289, 293, 294, 301, 309, 310, 310, 317, 323, 323, 340, 340, 344, 361, 368, 368, 376, 376, 380, 394, 394, 394, 407, 416, 416, 418, 418, 421, 430, 446, 446, 448, 458, 458, 460, 462, 470, 473, 475, 475, 489, 498, 498, 501, 501, 523, 529, 538, 542, 543, 543, 544, 544, 548, 550, 571, 579, 585, 585, 592, 595, 595, 605, 605, 612, 624, 636, 645, 645, 650, 650, 663, 668, 703, 704, 712, 731, 743, 743, 745, 754, 754, 754, 757, 783, 789, 817, 817], "q = (1/2, 0, 1/2)": [68, 73, 81, 83, 89, 91, 114, 115, 123, 124, 145, 149, 162, 173, 185, 194, 205, 205, 209, 215, 252, 252, 256, 261, 272, 277, 282, 284, 297, 301, 308, 315, 320, 320, 330, 331, 338, 340, 345, 345, 350, 353, 365, 371, 380, 386, 390, 396, 400, 402, 414, 420, 427, 430, 432, 434, 440, 443, 444, 449, 462, 464, 473, 480, 480, 486, 500, 502, 502, 510, 511, 520, 521, 528, 530, 532, 539, 544, 556, 559, 568, 570, 579, 584, 588, 597, 606, 606, 616, 624, 626, 631, 633, 633, 638, 650, 658, 659, 674, 680, 712, 713, 715, 718, 736, 740, 742, 742, 765, 775, 796, 807, 810, 811]}, "dispersion_cm-1": {"(ζ, 0, 0)": {"ζ = 0": [0, 0, 0, 66, 84, 84, 95, 97, 117, 140, 147, 159, 172, 172, 174, 179, 192, 192, 193, "…", 768, 775, 787, 830, 844], "ζ = 1/2*": [55, 62, 76, 80, 90, 91, 94, 98, 119, 137, 143, 150, 158, 170, 180, "…", 768, 779, 786, 824, 834], "ζ = 1": [59, 75, 75, 92, 92, 97, 99, 115, 128, 128, 150, 150, 165, 168, 183, 183, 197, 216, 233, 241, 241, "…", 754, 757, 783, 789, 817, 817]}, "(ζ, ζ, 0)": {"ζ = 0": [0, 0, 0, 66, 84, 84, 95, 97, 117, 140, 147, 159, 172, 172, 174, 179, 192, 192, 193, "…", 768, 775, 787, 830, 844], "ζ = 1/4*": [34, 47, 71, 80, 82, 84, 93, 96, 115, 145, 147, 148, 161, 173, 177, "…", 771, 776, 786, 822, 848], "ζ = 1/2": [58, 70, 74, 77, 85, 95, 99, 100, 127, 139, 143, 151, 164, 165, 175, "…", 773, 777, 785, 817, 850]}, "(0, 0, ζ)": {"ζ = 0": [0, 0, 0, 73, 84, 84, 95, 97, 97, 140, 147, 159, 172, 172, 174, 179, 192, 192, 193, 222, 242, "…", 763, 768, 768, 787, 787, 793, 830], "ζ = 1/2*": [66, 66, 71, 89, 89, 91, 110, 110, 120, 137, 158, 158, 160, 166, 172, 194, 204, 204, 217, 226, "…", 766, 766, 769, 788, 803, 803, 812], "ζ = 1": [59, 75, 75, 92, 92, 97, 99, 115, 128, 128, 150, 150, 165, 168, 183, 183, 197, 216, 233, 241, 241, "…", 754, 757, 783, 789, 817, 817]}}, "density_of_states": {"bin_width_cm-1": 50, "percent_of_modes": [0, 6, 4, 5, 4, 7, 9, 8, 10, 7, 9, 7, 8, 3, 6, 4, 2]}, "mean_frequency_cm-1": 440, "mean_frequency_by_element_cm-1": {"Ba": 88, "Al": 423, "Sb": 253, "O": 505}, "debye_temperature_of_the_mean_frequency_K": 843, "widest_gap_cm-1": 0, "zero_point_energy_meV_per_atom": 81.8, "vibrational_free_energy_meV_per_atom": {"50 K": 82, "100 K": 81, "200 K": 75, "298 K": 63, "600 K": -6, "1000 K": -151}, "vibrational_entropy_J_per_K_mol_atoms": {"50 K": 0.8, "100 K": 2.9, "200 K": 8.6, "298 K": 14.5, "600 K": 28.6, "1000 K": 40.5}, "isochoric_heat_capacity_J_per_K_mol_atoms": {"50 K": 1.7, "100 K": 4.9, "200 K": 12.3, "298 K": 17.1, "600 K": 22.4, "1000 K": 24.0}, "isochoric_specific_heat_at_298_K_J_per_g_K": 0.477, "mean_on_site_force_constant_N_per_m": {"Ba": 77, "Al": 318, "Sb": 654, "O": 270}, "rms_displacement_along_one_axis_at_298_K_Å": {"Ba": 0.092, "Al": 0.059, "Sb": 0.051, "O": 0.067}, "rms_displacement_along_one_axis_at_0_K_Å": {"Ba": 0.039, "Al": 0.042, "Sb": 0.028, "O": 0.05}, "rms_displacement_by_axis_at_298_K_Å": {"Ba": {"c": 0.098, "perpendicular to c": 0.088}, "Al": {"c": 0.054, "perpendicular to c": 0.062}, "Sb": {"c": 0.045, "perpendicular to c": 0.054}, "O": {"c": 0.061, "perpendicular to c": 0.07}}}, "ground_state": {"method": "r²SCAN", "program": "dft", "energy_above_hull_meV_per_atom": 0, "magnetic_order": "none"}, "notes_on_the_results": {"notes": ["The zone's boundary is listed only where a wave doubles the cell. The softest mode there has 99% of its kinetic energy on Ba, and moves the atoms mostly along c. Ba moves furthest.", "The spectrum has no gap wider than 6 cm⁻¹."]}, "run_times": {"this_property": ["r²SCAN single point (38 atoms, 32 k-points): 42 s on 4 vCPUs (AMD EPYC).", "r²SCAN single point, 138 runs: from 12 s (38 atoms, 32 k-points) to 69 s (76 atoms, 16 k-points) on 16 vCPUs (AMD EPYC), summing to 79 min.", "r²SCAN DFPT permittivity and Born charges with their ground state (38 atoms, 3×3×3 k-mesh, further k-points of its own for the field's response): 23 s on 16 vCPUs (AMD EPYC).", "phonopy, phonon spectrum and thermal properties from given force constants (38 atoms): 7 s on 4 vCPUs (AMD EPYC).", "phonopy, phonon density of states from given force constants (38 atoms): 4 s on 4 vCPUs (AMD EPYC).", "phonopy, phonon dispersion from given force constants (38 atoms): 2 s on 4 vCPUs (AMD EPYC).", "Together these used 21 vCPU-hours."]}}